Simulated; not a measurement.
{"formula": "Sr3Fe2RuO9", "space_group": "P-3m1", "property": "surface energy and work function", "of": {"face": "(0 1 -1 2)", "terminations": ["half a plane of O, with SrFeO at 0.47 Å, 2 O at 0.92 Å and SrFeO at 1.36 Å beneath it as cut", "half a plane of O, with SrRuO at 0.49 Å beneath it as cut"]}, "method": {"name": "r²SCAN on a slab", "program": "dft", "known_error": "In our r²SCAN tests on four faces of Fe and Ni, work functions were 0.25 to 1.0 eV too low, and Fe's mean surface energy matched measurement; other magnets' are untested."}, "notes": ["The slab was started in the crystal's magnetic order, and no other was tried at the face.", "The surface stress is rough: in our test on one face of a metal, it went from 0.8 to 1.9 N/m with the mesh and the thickness.", "The moments are sizes, for each element's outermost atoms, however deep those lie. Each is within a sphere whose radius is about 0.4 of its atom's shortest bond, so a change in that bond at the face changes the value by that alone.", "The cut leaves half of one plane on each side, and a face that ends in a whole plane can have very different values.", "The cut breaks 27.7 Sr–O (2.66 to 2.82 Å), 6.2 Fe–O (1.90 to 2.11 Å) and 3.1 Ru–O (1.94 Å) bonds per nm², for the two new faces together.", "The slab's two sides differ, so its energy and stress are their means, and any pair of numbers is in the order of the terminations.", "The slab's atoms weren't shaken in DFT, so any distortion that orders the orbitals at the face may have been missed. In our tests with a U on six faces whose ions have a choice of orbitals, shaking lowered two surface energies, by 12 and 23%.", "The slab is bare and stoichiometric. A learned potential (PET-OMat) chose its cut and starting positions, from which r²SCAN relaxed it, with its middle held. A reconstruction may have been missed, and no other thickness was tried.", "The remaining notes are on the crystal's structure and ground state.", "Without a U, r²SCAN can turn an insulating oxide or halide with moments into a metal.", "r²SCAN can give a metal moments that are too large, or that the real one lacks, and can choose the wrong order."], "caution": "Some of these results are doubtful; see the notes after them.", "values": {"mean_surface_energy_J_per_m2": 1.12, "work_function_eV": [4.62, 4.4], "mean_tensile_surface_stress_averaged_over_directions_N_per_m": 1.4, "outer_atoms_move_out_from_slab_middle_A": [{"O": 0.21}, {"O": 0.5}], "moment_within_spheres_of_topmost_atoms_μB": [{"Fe": 2.67, "Ru": 1.4}, {"Fe": 3.44, "Ru": 0.45}], "their_moment_within_spheres_in_the_crystal_μB": [{"Fe": 3.45, "Ru": 1.43}, {"Fe": 3.45, "Ru": 1.43}]}, "structure": {"cell": {"a": 5.504, "c": 6.751}, "sites": [["Sr", "1a", 0, 0, 0], ["Sr", "2d", "1/3", "2/3", 0.3311], ["Fe", "2d", "1/3", "2/3", 0.8414], ["Ru", "1b", 0, 0, 0.5], ["O", "3e", 0.5, 0, 0], ["O", "6i", 0.1662, 0.8338, 0.6653]], "relaxed_in": "r²SCAN", "starting_structure": "a calculated one from the Alexandria database", "slab": {"atoms": 120, "thickness_A": 10.9, "surface_cell": {"a": 11.08, "b": 11.73, "gamma": 88.0}}}, "ground_state": {"method": "r²SCAN", "program": "dft", "energy_above_hull_meV_per_atom": 12, "magnetic_order": "antiferromagnetic"}, "notes_on_the_results": {"notes": ["Relaxing moves O atoms by up to 1.7 Å, so the values are of a face that has rearranged, and may no longer end as it was cut.", "In r²SCAN+U (U = 2.5 eV on Fe) the crystal is a metal. Here it's relaxed and cut without the U, which our slabs keep only for closed shells, or for magnets with a clear gap. The slab's d or f electrons may still have settled in other orbitals than the crystal's, which isn't checked directly.", "Another cut of this face gives 1.16 J/m², as the mean of its two sides.", "The remaining notes are on the crystal's structure and ground state.", "In its magnetic order, a distortion strains the crystal by up to 2.5% and shifts atoms by up to 0.08 Å, which is averaged out in the structure that is given.", "The ground state leaves out spin–orbit coupling, which is strong on Ru, and can change or remove the moments, and with them the order and any gap."]}, "run_times": {"this_property": ["The learned potential PET-OMat, first guess at the structure, which DFT may not use (30 atoms): 11 s on 4 vCPUs (Intel Xeon).", "The learned potential PET-OMat, screening and relaxations of candidate slabs, 5 runs: from 12 s (at most 96 atoms) to 8.2 min (at most 200 atoms, 6 faces) on 16 vCPUs (AMD EPYC), summing to 22 min.", "r²SCAN relaxation in a fixed cell, 2 runs (120 atoms, 16 k-points, spin-polarised, cell with vacuum): 9.6 min (8 steps) and 12 min (10 steps) on 32 vCPUs (AMD EPYC).", "r²SCAN relaxation in a fixed cell, 2 runs (spin-polarised, cell with vacuum): 3.0 min (60 atoms, 28 k-points, 8 steps) and 12 min (90 atoms, 25 k-points, 10 steps) on 16 vCPUs (AMD EPYC).", "r²SCAN single point, 7 runs (spin-polarised): from 67 s (30 atoms, 600 k-points) to 16 min (120 atoms, 25 k-points, cell with vacuum) on 16 vCPUs (AMD EPYC), summing to 55 min.", "r²SCAN single point with band energies, 2 runs (spin-polarised, cell with vacuum): 3.3 min (60 atoms, 60 k-points, bands at 18 k-points) and 13 min (90 atoms, 49 k-points, bands at 20 k-points) on 16 vCPUs (AMD EPYC).", "Together these used 40 vCPU-hours.", "These runs were for 4 cuts of its faces together."]}}